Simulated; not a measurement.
{"formula": "Zr6NiGe2", "space_group": "P-62m", "property": "relaxed structure and formation energy", "method": {"name": "r²SCAN", "program": "dft", "known_error": "On alloys and other crystals with few anions or none in our tests, it missed measured formation enthalpies by 0.05 eV per atom and volumes by 1.5% on average. Its competing phases and elements may have used any of our builds. Put on one zero, their energies agreed within 0.13 meV per atom in nine of ten, but about one magnetic run in fifty ended in another state."}, "notes": ["A learned potential took the relaxation's first steps, and DFT finished it. No distortion of lower symmetry was looked for, except any that an order of spins or orbitals brings, so the crystal may be unstable against one.", "The hull is built from a list of measured and predicted phases of these elements, in the same method. Most of those were relaxed by a learned potential and then loosely by DFT, which in a few left the potential's cell as it was.", "In our tests the cohesive energies of 22 transition metals missed by 0.4 eV per atom on average, and a compound carries its elements' errors in proportion.", "The states at the Fermi level are averaged over about 0.1 eV.", "A label such as Zr1 counts that element's sites, in the structure's order.", "The formation energy is relative to ω-Zr (lower in r²SCAN than its usual form), ferromagnetic fcc Ni and diamond Ge.", "Our list of phases has no other structure of this formula, so none was compared."], "structure": {"cell": {"a": 7.545, "c": 3.597}, "sites": [["Zr", "3f", 0.411, 0, 0], ["Zr", "3g", 0.75, 0, 0.5], ["Ni", "1a", 0, 0, 0], ["Ge", "2d", "1/3", "2/3", 0.5]], "relaxed_in": "r²SCAN", "before_relaxation": {"source": "a guess, made by putting other elements into a known structure and scaling its cell", "space_group": "P-62m", "cell": {"a": 7.732, "c": 3.448}, "sites": [["Zr", "3f", 0.3977, 0, 0], ["Zr", "3g", 0.7571, 0, 0.5], ["Ni", "1a", 0, 0, 0], ["Ge", "2d", "1/3", "2/3", 0.5]]}}, "values": {"formation_energy_eV_per_atom": -0.604, "energy_above_hull_meV_per_atom": 35, "cohesive_energy_eV_per_atom": 5.78, "band_gap_eV": 0.0, "states_at_fermi_level_per_eV_per_atom": 0.98, "unenhanced_sommerfeld_coefficient_mJ_per_K2_per_mol_of_atoms": 2.31, "density_g_per_cm3": 7.03, "volume_Å3_per_atom": 19.71, "magnetic_order": "none", "dimensions_of_bonding": 3, "is_polar": false, "nearest_neighbours_Å": {"Zr–Ni": 2.61, "Zr–Ge": 2.88}, "neighbours": {"Zr1": "4 Ge at 2.90 Å, 1 Ni at 3.10 Å and 8 Zr (2 at 3.13, 4 at 3.25 and 2 at 3.60 Å)", "Zr2": "2 Ni at 2.61 Å (87° apart), 2 Ge at 2.88 Å and 10 Zr at 3.13 to 3.60 Å", "Ni": "9 Zr (6 at 2.61 and 3 at 3.10 Å)", "Ge": "9 Zr (3 at 2.88 and 6 at 2.90 Å)"}, "shortest_distances_of_other_pairs_Å": {"Ni–Ni": 3.6, "Ge–Ge": 3.6}, "lowest_mixture_of_other_formulas": [{"formula": "Zr2Ge", "space_group": "I4/mcm", "share_of_atoms": 0.667, "formation_energy_eV_per_atom": -0.806, "structure_is_by_analogy": true}, {"formula": "Zr2Ni", "space_group": "I4/mcm", "share_of_atoms": 0.333, "formation_energy_eV_per_atom": -0.305, "structure_is_from": "the Materials Project"}], "energy_above_that_mixture_meV_per_atom": 35}, "notes_on_the_results": {"notes": ["No lower state came from starting with parallel or opposed spins. The first, coarse run had moments, which died in the relaxation."]}, "run_times": {"relaxation_and_ground_state": ["The learned potential PET-OMat, first guess at the structure, which DFT may not use (9 atoms): 8 s on 4 vCPUs (Intel Xeon).", "r²SCAN single point, 13 runs (9 atoms): from 11 s (250 k-points, light settings) to 46 s (250 k-points, spin-polarised, light settings) on 4 vCPUs (AMD EPYC), summing to 5.2 min.", "r²SCAN single point, 3 runs (18 atoms, 5×5×5 k-mesh, spin-polarised, light settings): 20 to 47 s each on 16 vCPUs (AMD EPYC), summing to 90 s.", "r²SCAN relaxation, 2 runs (9 atoms, 250 k-points, spin-polarised, 6 steps): 22 to 23 s each on 16 vCPUs (AMD EPYC).", "r²SCAN single point with band energies (9 atoms, 297 k-points, bands at 132 k-points): 15 s on 16 vCPUs (AMD EPYC).", "Together these used 62 vCPU-minutes."]}}